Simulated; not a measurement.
{"formula": "Sn2Ta2O7", "space_group": "Fd-3m", "property": "relaxed structure and ground state", "method": {"name": "BEEF-vdW", "program": "VASP 6.6.1", "in_general": "The crystal is relaxed with density functional theory in VASP, a plane-wave PAW code, using BEEF-vdW, a nonlocal van der Waals functional that was trained on molecules, solids and surfaces, with spin. DFT starts from a learned potential's guess (PET-MAD or PET-OMat) where that lies near the starting structure, and from the starting structure too where the guess goes far. A few collinear magnetic orders are tried wherever a moment survives, and the relaxation keeps the starting symmetry unless such an order lowers it. All this is at 0 K, for perfectly ordered crystals, without zero-point energy, spin–orbit coupling or a Hubbard U. VASP gives the energies, forces and stresses, and our own optimiser moves the atoms and the cell, with the stress corrected for the finite cutoff."}, "values": {"volume_Å3_per_atom": 14.13, "density_g_per_cm3": 7.6, "formation_energy_eV_per_atom": -2.237, "band_gap_eV": 1.57, "least_direct_gap_eV": 1.7, "magnetic_order": "none"}, "structure": {"origin_choice": 2, "cell": {"a": 10.755}, "sites": [["Sn", "16c", 0, 0, 0], ["Ta", "16d", 0.5, 0.5, 0.5], ["O", "8a", 0.125, 0.125, 0.125], ["O", "48f", 0.4388, 0.125, 0.125]], "relaxed_in": "BEEF-vdW", "starting_structure": "a calculated one from the Materials Project", "before_relaxation": {"space_group": "Fd-3m", "origin_choice": 2, "cell": {"a": 10.729}, "sites": [["Sn", "16c", 0, 0, 0], ["Ta", "16d", 0.5, 0.5, 0.5], ["O", "8a", 0.125, 0.125, 0.125], ["O", "48f", 0.438, 0.125, 0.125]]}}, "notes_on_the_results": {"notes": ["Relaxed Sn₂Ta₂O₇: space group Fd-3m, 22 atoms in the primitive cell, 14.13 Å³ per atom, 7.60 g/cm³", "Neighbours: Sn has 8 O (2 at 2.33 and 6 at 2.78 Å, the nearest two 180° apart). Ta has 6 O at 2.01 Å [TaO₆ octahedron]. O1 has 4 Sn at 2.33 Å. O2 has 2 Ta at 2.01 Å (142° apart) and 2 Sn at 2.78 Å. The shortest Sn–Sn distance is 3.80 Å, Sn–Ta 3.80 Å and Ta–Ta 3.80 Å.", "Formation energy: −2.237 eV per atom, from grey Sn (space group Fd-3m), bcc Ta (space group Im-3m) and O₂ molecules.", "Magnetism: no moments survive from a start with parallel spins.", "Band gap (BEEF-vdW): 1.57 eV, indirect, from L to Γ. The least direct gap is 1.70 eV, at L."]}, "run_times": {"this_calculation": ["VASP, BEEF-vdW single point, 2 runs (22 atoms): 76 s (16 k-points, spin-polarised, light settings) and 91 s (4×4×4 k-mesh) on 32 vCPUs (Intel Xeon).", "The learned potential PET-OMat, finite-difference Hessian to precondition DFT's relaxation (22 atoms): 17 s on 4 vCPUs (Intel Xeon).", "VASP, BEEF-vdW relaxation (22 atoms, 16 k-points, 3 steps): 2.6 min on 32 vCPUs (Intel Xeon).", "VASP, BEEF-vdW single point with band energies (22 atoms, 3×3×3 k-mesh, bands at 28 k-points): 2.2 min on 32 vCPUs (Intel Xeon).", "Together these used 4.1 vCPU-hours."]}}